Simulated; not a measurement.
{"formula": "KSiBO4", "space_group": "P31c", "property": "electric field gradients and quadrupole couplings", "method": {"name": "r²SCAN", "program": "dft", "known_error": "In our tests on 74 crystals, 83 quadrupole couplings of various elements lay typically 10% from the measured ones, and within 25% four times in five, though small ones can be far off."}, "notes": ["The gradients are for atoms at rest. Vzz is the tensor's principal value of largest size. A coupling is the size of eQVzz/h, for the isotope's tabulated quadrupole moment Q (Stone, IAEA, INDC(NDS)-0833, 2021). A site's number counts its element's sites in the structure's order.", "The remaining notes are on the crystal's structure and ground state.", "The gap in r²SCAN is typically 20 to 30% too narrow, by our tests."], "structure": {"cell": {"a": 4.811, "c": 8.133}, "sites": [["K", "2a", 0, 0, 0], ["Si", "2b", "1/3", "2/3", 0.2017], ["B", "2b", "1/3", "2/3", 0.8215], ["O", "2b", "1/3", "2/3", 0.0033], ["O", "6c", 0.0183, 0.4109, 0.764]], "relaxed_in": "r²SCAN", "starting_structure": "a calculated one, made by putting other elements into a structure from the Materials Project or the Crystallography Open Database and relaxing it with the learned potential PET-OMat"}, "values": {"sites": {"K": {"Vzz_1e21_V_per_m2": -0.67, "asymmetry": 0.0, "isotope": "39K", "quadrupole_coupling_size_MHz": 0.98, "highest_NQR_line_MHz": 0.49}, "Si": {"Vzz_1e21_V_per_m2": 0.45, "asymmetry": 0.0}, "B": {"Vzz_1e21_V_per_m2": 0.166, "asymmetry": 0.0, "Vzz_axis": "along c (towards a neighbouring O)", "isotope": "11B", "quadrupole_coupling_size_MHz": 0.163, "highest_NQR_line_MHz": 0.082}, "O1": {"Vzz_1e21_V_per_m2": 11.2, "asymmetry": 0.0, "isotope": "17O", "quadrupole_coupling_size_MHz": 6.93, "highest_NQR_line_MHz": 2.08}, "O2": {"Vzz_1e21_V_per_m2": 10.3, "asymmetry": 0.23, "isotope": "17O", "quadrupole_coupling_size_MHz": 6.4, "highest_NQR_line_MHz": 1.9}}}, "ground_state": {"method": "r²SCAN", "program": "dft", "energy_above_hull_meV_per_atom": 25, "magnetic_order": "none"}, "notes_on_the_results": {"notes": ["By Löwdin's projections, B's p orbital along the axis of Vzz holds 0.59 electrons, and the two across it 0.59 each on average. These counts move charge from anions to cations, so they compare only between sites with like neighbours, and to about 0.03 electron. In our tests an imbalance of under 0.2 electron followed the gradient poorly."]}, "run_times": {"this_property": ["r²SCAN single point with electric field gradients (14 atoms, 320 k-points): 18 s on 4 vCPUs (Intel Xeon).", "r²SCAN single point (14 atoms, 320 k-points): 24 s on 4 vCPUs (Intel Xeon).", "Together these used 2.8 vCPU-minutes."]}}